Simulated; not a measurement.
{"layers_of": "Cp", "formula": "C5H5", "series": "Only the coverage changes.", "abbreviations": {"Cp": "cyclopentadienyl, C5H5"}, "face": "η₂-CuAl(001)", "about": "Part of a network of reactions for the thermal atomic layer deposition of CuAl on itself. The slab was cut from the crystal at rev-vdW-DF2's lattice (a = 12.064, b = 4.085, c = 6.914 Å), and is 11.3 Å thick, with its lowest 70% of atoms held and Al and Cu outermost. That cell is monoclinic, with β = 124.9°. In rev-vdW-DF2 it had the lowest surface energy of 43 endings of 6 low-index faces that aren't polar, each in its smallest cell, at chemical potentials midway between those of the film's equilibria with its two neighbouring solids. In rev-vdW-DF2's tests of this slab with Cl, CO and an adatom, a finer k-mesh than the energies' moved an energy of adsorption by up to 0.02 eV (1.6%), a wider cell (where the site was the same) by 0.01 eV (1.1%), and more held layers by 0.05 eV (3.6%), where the percentages are of those energies' mean size. The film is taken to be this form of the crystal, though it may grow in another, or be amorphous.", "method": "Plane-wave PAW DFT in our DFT code. rev-vdW-DF2 made the structures and vibrations, from starts that learned potentials proposed, and r²SCAN+rVV10, optB88-vdW and RPBE are single points on those structures. optB88-vdW is close kin to rev-vdW-DF2, so their agreement shows little. RPBE has no dispersion, so it binds large fragments too weakly, to the slab and to each other. A star marks what is adsorbed. Energies are electronic, with no zero-point energy unless they say so. PET-MAD ran with D3 dispersion. The slab is Al60Cu55, with its lowest 80 atoms held, in a cell of 1.23 nm² by 30 Å, with a dipole correction. Its k-mesh is 2×2 shifted for structures and 3×3 shifted for energies, which are extrapolated from a Gaussian smearing of 0.2 eV. Each energy had a search for lower electronic states. rev-vdW-DF2's also tested for a magnet, and the other methods have spin only where it found one. Each layer is the lowest that was found with every copy whole and touching the slab, and with no atom of the slab over about 1.8 Å from its site. It has to repeat with the cell, so an order that doesn't fit is missed. Copies may not come within bonding distance, of about 1.25 single bonds, except by metal, Si or B atoms, or as bare P. Nothing here tests a layer against breaking up, or against a compound of the film. The cell holds only a few copies, and some counts can't pack evenly in it. So where the binding jumps, and by how much, depends on the cell as well as on the ligand. ", "known_errors": ["Against 9 binding energies of H, O and small molecules on Ru, Rh and Ir, derived from measurements, the mean absolute error was 0.33 eV (29% of the mean size) in rev-vdW-DF2, 0.49 (43%) in r²SCAN+rVV10, 0.33 (29%) in optB88-vdW and 0.29 (25%) in RPBE. In rev-vdW-DF2, all of them were too strong. RPBE's error is mostly that of NH₃ and two alkanes, which it binds too weakly or not at all. In rev-vdW-DF2, 7 differences between them of over 0.2 eV (0.61 on average) were 25% off, and 100% had the right sign. So rev-vdW-DF2 missed our pass mark (0.2 eV and 25%, with differences under 50% off and 85% right in sign). Trends between faces are barely tested. No measured case had a halogen, a precursor or a large ligand, or was on Mo or a compound.", "Against the 7 densest layers seen in vacuum on Ru and Rh, the mean absolute error was 0.10 of a layer (17% of the mean size) in rev-vdW-DF2, 0.14 (23%) in r²SCAN+rVV10, 0.10 (17%) in optB88-vdW and 0.08 (14%) in RPBE. Ours end where one more molecule binds by under 30 kT, partly at assumed temperatures, and Cl's and Br's were 56% and 31% too dense in rev-vdW-DF2, though slow sticking may limit the measured ones. Against 2 measured falls of binding with coverage on Ru, the mean absolute error was 0.18 eV (41% of the mean size) in rev-vdW-DF2, 0.15 (34%) in r²SCAN+rVV10, 0.18 (40%) in optB88-vdW and 0.07 (16%) in RPBE. So rev-vdW-DF2 met our pass mark (20% in the layers, and 0.2 eV and 50% in the falls). No measured case was of a large ligand, or on Mo or a compound.", "For 42 random fragments and faces, a search twice as long from another seed differed by 0.010 eV a copy on average over 216 counts (4% of their mean change with coverage), and 0.24 at worst, where no atom of the slab had moved by over 0.8 Å. Where one had, it was 0.037 eV a copy on average over 69 counts (11% of their mean change with coverage), and 0.23 at worst.", "In 54 random cases with no spin in the narrower cells, VASP's r²SCAN+rVV10 gave the changes in a copy's mean energy with coverage within 0.011 eV of this program's on average (2.4% of their mean size), and 0.05 eV at worst."], "search": "At each count the learned potential PET-MAD began 80 to 96 relaxations, of ordered and random arrangements and of changes to the lowest. Another learned potential also ranked the lowest, with short anneals. DFT relaxed up to 5 of each count, and a lower one may exist.", "reaction": "5 CH4(g) → (Cp)* + 7.5 H2(g)", "how_to_read": "A further copy's energy is the mean for those added since the row before. Structures have z from the clean slab's highest atom, and leave out H. Distances between copies leave out H.", "clean_face_in_rev-vdW-DF2": {"sides_Å": [[11.86, 0.0], [-5.73, 10.39]], "repeats_of_its_smallest_cell": 5, "work_function_eV": 4.09, "highest_atoms_Å": "Cu -0.30 7.53 -1.24; Cu -3.82 9.61 -1.24; Cu 3.22 5.45 -1.24; Cu 6.74 3.37 -1.24; Cu 10.25 1.30 -1.24; Cu 7.70 0.99 -1.13; Cu 4.18 3.06 -1.13; Cu 5.49 9.30 -1.13; Cu -2.85 7.22 -1.13; Cu 0.66 5.14 -1.13; Al -1.62 9.31 -0.19; Al 0.59 1.00 -0.19; Al 1.90 7.24 -0.19; Al 5.42 5.16 -0.19; Al 8.94 3.08 -0.19; Cu 0.84 9.46 -0.05; Cu 3.05 1.15 -0.05; Cu 4.36 7.38 -0.05; Cu 7.88 5.30 -0.05; Cu -0.47 3.23 -0.05; Al 5.52 1.32 0.00; Al 2.00 3.39 0.00; Al 3.31 9.63 0.00; Al 6.83 7.55 0.00; Al -1.51 5.47 0.00"}, "layers": [{"copies": 1, "per_nm²": 0.8, "each_further_copy_eV": {"rev-vdW-DF2": 4.78, "r²SCAN+rVV10": 5.51, "optB88-vdW": 4.68, "RPBE": 6.16, "range": "1.48 eV, 28% of their mean size (0.83 eV without RPBE)", "signs": "agree"}, "in_rev-vdW-DF2": {"copies_by_their_bonds": {"C to 1 Al": 1}, "bonds_to_the_slab_Å": {"C–Al": "2.15"}, "mean_bader_charge_e": -0.71, "work_function_eV": 3.9, "largest_move_of_a_slab_atom_Å": 0.28, "structure_Å": "C 7.91 3.56 2.57; C 6.67 4.27 2.64; C 5.63 3.37 2.47; C 6.19 2.06 2.20; C 7.63 2.21 2.31"}}, {"copies": 2, "per_nm²": 1.6, "each_further_copy_eV": {"rev-vdW-DF2": 4.93, "r²SCAN+rVV10": 5.67, "optB88-vdW": 4.8, "RPBE": 6.36, "range": "1.56 eV, 29% of their mean size (0.87 eV without RPBE)", "signs": "agree"}, "mean_of_all_copies_eV": {"rev-vdW-DF2": 4.86, "r²SCAN+rVV10": 5.59, "optB88-vdW": 4.74, "RPBE": 6.26}, "in_rev-vdW-DF2": {"copies_by_their_bonds": {"C to 1 Al (×2)": 1, "C to 1 Al": 1}, "bonds_to_the_slab_Å": {"C–Al": "2.15 to 2.35"}, "to_the_nearest_other_copy_Å": "3.88", "mean_bader_charge_e": -0.74, "work_function_eV": 3.88, "largest_move_of_a_slab_atom_Å": 0.4, "structure_Å": "C -3.22 7.83 2.60; C -3.00 6.46 2.68; C -1.60 6.20 2.43; C -0.96 7.46 2.31; C -1.96 8.48 2.32; C 10.87 1.79 2.66; C 10.74 0.43 2.49; C 9.35 0.11 2.22; C 8.64 1.37 2.33; C 9.56 2.39 2.56"}}, {"copies": 3, "per_nm²": 2.4, "each_further_copy_eV": {"rev-vdW-DF2": 4.89, "r²SCAN+rVV10": 5.65, "optB88-vdW": 4.73, "RPBE": 6.38, "range": "1.65 eV, 30% of their mean size (0.92 eV without RPBE)", "signs": "agree"}, "mean_of_all_copies_eV": {"rev-vdW-DF2": 4.87, "r²SCAN+rVV10": 5.61, "optB88-vdW": 4.74, "RPBE": 6.3}, "in_rev-vdW-DF2": {"copies_by_their_bonds": {"C to 1 Al (×2)": 2, "C to 1 Al": 1}, "bonds_to_the_slab_Å": {"C–Al": "2.18 to 2.54"}, "to_the_nearest_other_copy_Å": "3.86 to 3.94", "mean_bader_charge_e": -0.74, "work_function_eV": 3.9, "largest_move_of_a_slab_atom_Å": 0.41, "structure_Å": "C -0.80 8.68 2.60; C -1.89 7.88 2.24; C -1.43 6.49 2.20; C -0.05 6.53 2.60; C 0.34 7.85 2.78; C 11.68 1.00 2.51; C 11.12 -0.26 2.31; C 9.68 -0.13 2.25; C 9.41 1.27 2.53; C 10.61 1.95 2.66; C 5.00 3.04 2.56; C 4.85 4.45 2.26; C 3.44 4.72 2.33; C 2.76 3.51 2.53; C 3.75 2.48 2.72"}}, {"copies": 4, "per_nm²": 3.2, "each_further_copy_eV": {"rev-vdW-DF2": 5.51, "r²SCAN+rVV10": 6.2, "optB88-vdW": 5.36, "RPBE": 7.31, "range": "1.95 eV, 32% of their mean size (0.84 eV without RPBE)", "signs": "agree"}, "mean_of_all_copies_eV": {"rev-vdW-DF2": 5.03, "r²SCAN+rVV10": 5.76, "optB88-vdW": 4.89, "RPBE": 6.55}, "in_rev-vdW-DF2": {"copies_by_their_bonds": {"C to 1 Al": 4}, "bonds_to_the_slab_Å": {"C–Al": "2.17 to 2.19"}, "to_the_nearest_other_copy_Å": "3.47 to 3.54", "mean_bader_charge_e": -0.68, "work_function_eV": 4.07, "largest_move_of_a_slab_atom_Å": 0.39, "structure_Å": "C 1.63 5.40 2.72; C 1.15 6.65 2.16; C -0.30 6.55 2.20; C -0.65 5.30 2.72; C 0.55 4.59 3.02; C 3.33 0.41 2.77; C 4.35 -0.56 2.98; C 5.59 0.04 2.77; C 5.38 1.41 2.38; C 3.94 1.62 2.44; C 11.25 -0.06 2.19; C 9.81 -0.28 2.18; C 9.22 0.97 2.61; C 10.22 1.91 2.77; C 11.48 1.27 2.54; C 6.89 4.81 2.44; C 7.42 6.04 2.83; C 6.35 6.96 3.01; C 5.15 6.30 2.73; C 5.45 4.95 2.32"}}, {"copies": 5, "per_nm²": 4.1, "each_further_copy_eV": {"rev-vdW-DF2": 6.61, "r²SCAN+rVV10": 7.38, "optB88-vdW": 6.44, "RPBE": 8.36, "range": "1.92 eV, 27% of their mean size (0.94 eV without RPBE)", "signs": "agree"}, "mean_of_all_copies_eV": {"rev-vdW-DF2": 5.35, "r²SCAN+rVV10": 6.08, "optB88-vdW": 5.2, "RPBE": 6.92}, "in_rev-vdW-DF2": {"copies_by_their_bonds": {"C to 1 Al": 3, "C to 1 Al (×2)": 2}, "bonds_to_the_slab_Å": {"C–Al": "2.08 to 2.54"}, "to_the_nearest_other_copy_Å": "3.18 to 3.59", "mean_bader_charge_e": -0.7, "work_function_eV": 4.33, "largest_move_of_a_slab_atom_Å": 0.56, "structure_Å": "C 2.24 7.85 4.42; C 2.05 6.80 3.54; C 1.24 7.26 2.40; C 0.94 8.67 2.74; C 1.56 9.01 3.92; C 4.96 7.83 2.18; C 4.22 9.05 2.15; C 5.15 10.13 2.22; C 6.44 9.60 2.26; C 6.36 8.16 2.20; C -1.77 7.33 4.07; C -1.78 8.74 4.39; C -2.12 9.45 3.27; C -2.32 8.51 2.15; C -2.12 7.19 2.75; C 1.52 2.03 3.58; C 0.34 2.80 3.37; C 0.65 3.89 2.57; C 2.07 3.80 2.20; C 2.57 2.63 2.91; C 7.26 4.11 2.60; C 6.03 3.48 2.53; C 6.23 2.07 2.28; C 7.66 1.87 2.29; C 8.29 3.11 2.42"}}, {"copies": 6, "per_nm²": 4.9, "each_further_copy_eV": {"rev-vdW-DF2": 6.82, "r²SCAN+rVV10": 7.61, "optB88-vdW": 6.61, "RPBE": 8.89, "range": "2.28 eV, 30% of their mean size (1.00 eV without RPBE)", "signs": "agree"}, "mean_of_all_copies_eV": {"rev-vdW-DF2": 5.59, "r²SCAN+rVV10": 6.34, "optB88-vdW": 5.44, "RPBE": 7.24}, "in_rev-vdW-DF2": {"copies_by_their_bonds": {"C to 1 Al": 4, "C to 1 Al (×3)": 1, "C to 1 Al (×2)": 1}, "bonds_to_the_slab_Å": {"C–Al": "2.06 to 2.52"}, "to_the_nearest_other_copy_Å": "2.88 to 3.21", "mean_bader_charge_e": -0.71, "work_function_eV": 4.27, "largest_move_of_a_slab_atom_Å": 0.55, "structure_Å": "C 1.68 2.08 3.73; C 0.44 2.77 3.62; C 0.57 3.78 2.68; C 1.92 3.73 2.14; C 2.59 2.66 2.86; C 4.85 8.29 2.17; C 4.23 9.57 2.12; C 5.28 10.54 2.16; C 6.51 9.88 2.13; C 6.25 8.46 2.10; C 2.30 7.71 4.32; C 2.07 6.64 3.50; C 1.24 7.05 2.37; C 0.93 8.46 2.66; C 1.61 8.85 3.79; C 7.20 2.54 4.11; C 8.32 2.70 3.28; C 8.12 2.02 2.05; C 6.78 1.38 2.14; C 6.28 1.73 3.44; C -1.61 7.51 4.10; C -1.71 8.93 4.33; C -2.14 9.53 3.17; C -2.31 8.51 2.13; C -1.99 7.25 2.81; C 5.61 5.66 4.35; C 4.90 4.89 3.46; C 5.73 4.59 2.30; C 7.03 5.19 2.63; C 6.93 5.86 3.83"}}, {"copies": 7, "per_nm²": 5.7, "each_further_copy_eV": {"rev-vdW-DF2": 8.12, "r²SCAN+rVV10": 8.87, "optB88-vdW": 7.98, "RPBE": 10.34, "range": "2.36 eV, 27% of their mean size (0.89 eV without RPBE)", "signs": "agree"}, "mean_of_all_copies_eV": {"rev-vdW-DF2": 5.95, "r²SCAN+rVV10": 6.7, "optB88-vdW": 5.8, "RPBE": 7.69}, "in_rev-vdW-DF2": {"copies_by_their_bonds": {"C to 1 Al": 6, "C to 1 Al (×2)": 1}, "bonds_to_the_slab_Å": {"C–Al": "2.03 to 2.42"}, "to_the_nearest_other_copy_Å": "2.94 to 3.05", "mean_bader_charge_e": -0.67, "work_function_eV": 4.54, "largest_move_of_a_slab_atom_Å": 0.68, "structure_Å": "C 2.29 5.19 4.42; C 1.22 4.23 4.48; C 1.22 3.51 3.31; C 2.32 3.97 2.45; C 2.94 5.06 3.22; C 9.83 2.72 2.76; C 8.62 2.77 1.97; C 7.97 4.02 2.33; C 8.74 4.65 3.31; C 9.88 3.86 3.56; C 1.07 0.80 4.64; C 0.08 0.40 3.77; C 0.68 0.16 2.44; C 2.11 0.41 2.67; C 2.32 0.84 3.95; C 5.91 1.79 4.59; C 5.67 3.13 4.12; C 5.24 3.06 2.83; C 5.22 1.66 2.38; C 5.65 0.91 3.58; C 1.06 7.08 1.93; C -0.09 6.22 2.07; C -1.23 7.02 2.23; C -0.83 8.38 2.19; C 0.57 8.43 2.05; C 7.20 7.65 4.62; C 6.16 6.69 4.34; C 6.18 6.42 3.00; C 7.25 7.20 2.34; C 7.86 7.94 3.46; C 2.72 9.42 4.34; C 3.51 8.31 3.91; C 4.09 8.63 2.70; C 3.63 9.95 2.28; C 2.80 10.42 3.39"}}], "denser_layers": "With 8 copies PET-MAD's relaxations left no such layer: two copies came within bonding distance (23 starts); a copy rose out of contact with the slab (8 starts); one of the slab's atoms left its site (1 start). DFT didn't try that count. So the last row is where the search ended, and a real layer may saturate before or after it.", "whether_the_methods_agree_on_further_copies": {"margin_eV": 0.05, "on_each_member's_sign": {"agree": 7, "disagree": 0}, "on_each_pair's_order": {"agree": 20, "disagree": 0, "too_close_to_tell": 1}}, "run_times": ["a search for a fragment's layers with the learned potential PET-MAD (215 atoms): 8,440 s on 16 vCPUs (Intel Xeon).", "anneals by molecular dynamics, and relaxations with a learned potential, and not DFT, 7 runs (125 to 185 atoms): 103 to 151 s each on one shared H100.", "relaxations with a learned potential, and not DFT, 7 runs (125 to 185 atoms): 3 to 4 s each on one shared H100.", "rev-vdW-DF2 relaxation of a slab in our DFT code, 31 runs (115 to 185 atoms): 67 to 1,891 s each on 16 vCPUs (AMD EPYC, Intel Xeon).", "rev-vdW-DF2 single point on a slab in our DFT code, with a search for lower electronic states, 9 runs (115 to 185 atoms): 36 to 1,758 s each on 16 vCPUs (AMD EPYC, Intel Xeon).", "r²SCAN+rVV10 single point on a slab in our DFT code, with a search for lower electronic states, 8 runs (115 to 185 atoms): 223 to 314 s each on 16 vCPUs (AMD EPYC).", "optB88-vdW single point on a slab in our DFT code, with a search for lower electronic states, 8 runs (115 to 185 atoms): 76 to 156 s each on 16 vCPUs (AMD EPYC, Intel Xeon).", "RPBE single point on a slab in our DFT code, with a search for lower electronic states, 8 runs (115 to 185 atoms): 48 to 191 s each on 16 vCPUs (AMD EPYC, Intel Xeon)."]}